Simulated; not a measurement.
{"formula": "Al2VBr8", "space_group": "C2/c", "property": "refractive index and optical absorption", "method": {"name": "r²SCAN+U+rVV10 by independent particles, moved to HSE06's gap, without excitons, local fields, phonons or spin–orbit coupling", "program": "dft", "known_error": "We have no test on magnets, and in our tests on 54 other crystals with direct gaps over 1.2 eV, it missed the refractive index measured below the gap by 3% on average."}, "notes": ["In a magnet one shift for all transitions is crude, and those within an ion's own shell, which colour many such crystals, are missing. Local fields would lower the index and the absorption most for light polarised perpendicular to its chains.", "The onsets share the error of HSE06's gap. In our tests on 44 magnetic insulators of 3d metals, HSE06 missed the measured gap, mostly an edge of absorption, by 0.7 eV on average, and was usually too wide.", "Coordinates of k are in the reciprocal axes of the conventional cell.", "The remaining notes are on the crystal's structure and ground state.", "In our tests on five chlorides and bromides, the gap in r²SCAN with a U was up to 1.5 eV too narrow.", "r²SCAN+U+rVV10 can choose the wrong magnetic order, or give one to a crystal that really has none."], "caution": "Some of these results are doubtful; see the notes after them.", "structure": {"cell": {"a": 18.051, "b": 7.9, "c": 12.342, "beta": 131.64}, "sites": [["Al", "8f", 0.0877, 0.2532, 0.0326], ["V", "4e", 0, 1.007, 0.25], ["Br", "8f", 0.0734, 0.231, 0.6923], ["Br", "8f", 0.0884, 0.2543, 0.2228], ["Br", "8f", 0.1596, 0.0083, 0.0298], ["Br", "8f", 0.166, 0.4899, 0.0521]], "relaxed_in": "r²SCAN+U+rVV10 (U = 1 eV on V)", "starting_structure": "a guess, made by putting other elements into another crystal's structure, and relaxing or resizing it with learned potentials"}, "values": {"refractive_index_at_long_wavelengths": 1.82, "electronic_permittivity": 3.3, "refractive_index_at_589_nm": 1.85, "refractive_index_at_589_nm_by_polarisation": {"perpendicular to the bc plane": 1.83, "along b": 1.85, "along c": 1.87}, "birefringence_at_long_wavelengths": 0.034, "birefringence_at_589_nm": 0.038, "abbe_number": 37, "onset_of_direct_absorption_at_1_per_μm_eV": 5.23, "onset_above_band_gap_eV": 0.93, "onset_of_direct_absorption_at_10_per_μm_eV": 5.61, "direct_absorption_at_589_nm_per_μm": 0, "efficiency_of_an_ideal_solar_cell_0.5_μm_thick_by_direct_absorption_percent": 0.0}, "ground_state": {"method": "r²SCAN+U+rVV10", "program": "dft", "energy_above_hull_meV_per_atom": 0, "magnetic_order": "antiferromagnetic"}, "notes_on_the_results": {"notes": ["Every transition is moved up by 1.05 eV, which makes the least direct gap 4.34 eV, as in HSE06. The band gap in HSE06 is 4.30 eV, and without phonons nothing is absorbed between the two.", "The transition across r²SCAN+U+rVV10's least direct gap, at the zone-boundary point k = (0.5, 0.5, 0), is forbidden or nearly so: its Kane energy 2|p|²/m is under 0.01 eV. The first transition at that point whose mean Kane energy is 1 eV or more lies 2.39 eV higher.", "Direct absorption that is under 1 per μm, but can still matter in a thick piece, begins at the least direct gap of 4.34 eV.", "Some polarisation reaches 1 per μm at 4.43 eV, but from 4.53 to 5.16 eV none does, and only at 5.49 eV do they all. The first polarisation lies at 10° from a and the last at 52° from a, 62° apart. In between, the strongest absorption falls back to 0.00 per μm, at 4.70 eV.", "Up to 11 eV, the mean ε₂, smoothed by 0.1 eV, has peaks of 0.89 at 5.7 eV, 4.7 at 8.5 eV and 5.6 at 9.7 eV.", "A weaker band lies below the main absorption, and the onset at 1 per μm may be either's."]}, "run_times": {"this_property": ["HSE06 single point with band energies (22 atoms, 12 k-points, bands at 4 k-points, spin-polarised): 61 s on 32 vCPUs (Intel Xeon).", "r²SCAN+U+rVV10 single point with independent-particle optics (22 atoms, 60 k-points, 30-point k-mesh for the optics, 200 bands, k·p interpolation between the k-points, spin-polarised): 76 s on 16 vCPUs (AMD EPYC).", "r²SCAN+U+rVV10 single point with independent-particle optics (22 atoms, 60 k-points, 1 k-point for the optics, 59 empty bands, spin-polarised): 80 s on 16 vCPUs (AMD EPYC).", "Together these used 74 vCPU-minutes."]}}